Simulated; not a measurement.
{"formula": "Re2C", "space_group": "P6_3/mmc", "property": "the elastic constants, and the bulk, shear and Young's moduli", "method": {"name": "small strains, starting from the crystal as relaxed in BEEF-vdW", "program": "VASP 6.6.1", "run_in": "BEEF-vdW", "as_run": ["VASP strained the relaxed crystal, in BEEF-vdW."], "in_general": "The cell is strained slightly along each independent direction, its atoms are relaxed, and the elastic constants are read from the stresses, in the ground state's own method and magnetic order. The moduli are Hill's means for a dense polycrystal at 0 K. They say how a perfect crystal gives at first, and nothing of when it yields or breaks. Our DFT code, VASP or ABINIT gives the forces and stresses, and our own scripts fit the constants to them. Outside our DFT code they also relax the atoms, and they correct VASP's stress for its cutoff."}, "notes": ["VASP strained the relaxed crystal, in BEEF-vdW."], "values": {"bulk_modulus_in_GPa": 393, "shear_modulus_in_GPa": 264, "Young's_modulus_in_GPa": 648}, "structure": {"cell": {"a": 2.859, "c": 9.898}, "sites": [["Re", "4f", "1/3", "2/3", 0.6084], ["C", "2c", "1/3", "2/3", 0.25]], "relaxed_in": "BEEF-vdW", "starting_structure": "a calculated one from the Materials Project"}, "notes_on_the_results": {"notes": ["Elastic constants in GPa (atoms relaxed under strains of about 2%, x along a and y in the plane of a and b): C₁₁ = 716, C₁₂ = 216, C₁₃ = 192, C₃₃ = 926, C₄₄ = 249.", "A polycrystal, by Hill's mean: bulk modulus 393 GPa, shear modulus 264 GPa, Young's modulus 648 GPa, Poisson's ratio 0.23."]}, "run_times": {"this_calculation": ["The learned potential PET-OMat, finite-difference Hessian to precondition DFT's relaxation, 4 runs (6 atoms): 12 to 15 s each on 4 vCPUs (AMD EPYC), summing to 54 s.", "VASP, BEEF-vdW relaxation in a fixed cell for the elastic constants, 4 runs (6 atoms, 4,032 k-points, 3 steps): 5.6 to 17 min each on 16 vCPUs (AMD EPYC), summing to 46 min.", "Together these used 12 vCPU-hours."]}}